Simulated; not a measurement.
{"formula": "SnSe2", "space_group": "I-42d", "property": "orbital make-up of the electronic states", "method": {"name": "r²SCAN+rVV10, with Löwdin's projections of the states", "program": "our DFT code", "known_error": "In our tests on 61 crystals, our DFT code and VASP agreed within 0.05 eV on a centre and 1 point on a share nine times in ten, but another choice of orbitals often changes a share by 10 to 60% of itself, and typically moves a centre by 0.1 eV, or by 0.3 for an early metal's d and 0.7 for a metal's p."}, "notes": ["Our DFT code projects the states on free atoms' orbitals, made orthogonal by Löwdin's method, and our own script averages over energy, so counts and shares are approximate.", "A shell's centre is the mean energy of the middle 80% of its filled states, over all its element's atoms, and its marks are the means around their 10% and 90% points. Its count includes its share of the bonds, so a formally empty shell has one too.", "Energies are from the valence-band top, and states are counted down to −17 eV. A shell may have gaps between its marks, so its centre is a mean and needn't be a level. Weight in a distant band can pull a mark far out, and the centre too.", "The shares of the highest filled and the lowest empty state are means over any states that are degenerate with them. Those within 0.3 eV can differ, since a flatter band nearby can outweigh that state.", "The rest of the states lies in shells that aren't named, such as most elements' outer s, or in no orbital, as between the atoms.", "These states are calculated without spin–orbit coupling, which would split Se 4p and Sn 5p.", "The remaining notes are on the crystal's structure and ground state.", "The gap in r²SCAN+rVV10 is typically 20 to 30% too narrow, by our tests."], "structure": {"cell": {"a": 5.818, "c": 10.801}, "sites": [["Sn", "4a", 0, 0, 0], ["Se", "8d", 0.2739, 0.25, 0.125]], "relaxed_in": "r²SCAN+rVV10", "starting_structure": "a calculated one from the Alexandria database"}, "values": {"filled_shells": {"Sn 5s": {"electrons_per_atom": 1.3, "centre_eV": -7.92, "lower_mark_eV": -13.4, "upper_mark_eV": -5.6}, "Sn 5p": {"electrons_per_atom": 2.1, "centre_eV": null, "lower_mark_eV": null, "upper_mark_eV": -1.8}, "Se 4p": {"electrons_per_atom": 4.4, "centre_eV": -2.06, "lower_mark_eV": -5.1, "upper_mark_eV": -0.4}}, "shares_within_0.3_eV_of_the_valence_band_top_percent": {"Se 4p": 97, "Sn 5p": 1, "the rest": 2}, "shares_within_0.3_eV_of_the_conduction_band_bottom_percent": {"Se 4p": 57, "Sn 5s": 33, "the rest": 9}, "shares_of_the_highest_filled_state_percent": {"Se 4p": 98, "the rest": 2}, "shares_of_the_lowest_empty_state_percent": {"Se 4p": 54, "Sn 5s": 35, "the rest": 11}}, "ground_state": {"method": "r²SCAN+rVV10", "program": "our DFT code", "energy_above_hull_meV_per_atom": 67, "magnetic_order": "none"}, "notes_on_the_results": {"notes": ["Part of Sn 5p lies far down, among the s bands, which pull its lower mark down to −12.6 eV, and can pull its centre too, which comes out at −4.91 eV, so neither is given as a value.", "The remaining notes are on the crystal's structure and ground state.", "The crystal lies 67 meV per atom above another structure of this formula, a measured one (COD 1548807) in space group P-3m1."]}, "run_times": {"this_property": ["Our DFT code, r²SCAN+rVV10 single point with density of states (6 atoms, 5×5×5 k-mesh, 11×11×11 k-mesh for the density of states): 16 s on 16 vCPUs (AMD EPYC)."]}}